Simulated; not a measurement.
{"formula": "NiMnTeO6", "space_group": "P4_2nm", "property": "dielectric response", "method": {"name": "r²SCAN+U (U = 2.4 eV on Ni and 1.7 eV on Mn) finite displacements for the vibrations and the Born charges, by forces and Berry phases, and HSE06 perturbation theory for the electronic permittivity, at 0 K, in its magnetic order", "program": "dft", "known_error": "In our tests of this method on magnetic insulators in which HSE06 gave a value, most of them with a U, the electronic permittivity was typically 5% from the measured one (12 crystals, whose mean errors reached 10%), and the static one typically 7% (15, many measured at room temperature, whose mean errors reached 21%)."}, "notes": ["Perturbation theory here doesn't take r²SCAN with spin, so the electronic permittivity is HSE06's, on the same structure.", "The indices and the reflectance, at normal incidence, hold well below the gap and above the vibrations, and the polarisability is by Clausius and Mossotti's relation. A single permittivity is a mean over directions, and the single index and the reflectance follow from the mean electronic permittivity. The principal indices are listed lowest first, and the birefringence is their spread.", "Tensors have x along a and y in the plane of a and b, and a Born tensor is that of the atom at its site's listed position, with a row for each direction of the field. An element's sites are numbered in the structure's order.", "The listed frequencies are harmonic, at Γ and transverse, with each degenerate set given once. Stability away from Γ wasn't calculated.", "The static permittivity is for a cell that keeps its shape, so it leaves out any part from a piezoelectric strain.", "The values leave out spin–orbit coupling.", "The remaining notes are on the crystal's structure and ground state.", "In our tests on oxides, the gap in r²SCAN with a U missed measured ones by 0.5 eV on average, and was about as often too wide as too narrow.", "r²SCAN+U can choose the wrong magnetic order, or give one to a crystal that really has none."], "caution": "Some of these results are doubtful; see the notes after them.", "structure": {"cell": {"a": 4.544, "c": 8.961}, "sites": [["Ni", "2a", 0, 0, 0], ["Mn", "2a", 0, 0, 0.3309], ["Te", "2a", 0, 0, 0.6673], ["O", "4c", 0.1871, 0.1871, 0.4976], ["O", "4c", 0.1989, 0.1989, 0.1727], ["O", "4c", 0.201, 0.201, 0.8269]], "relaxed_in": "r²SCAN+U (U = 2.4 eV on Ni and 1.7 eV on Mn)", "starting_structure": "a calculated one from the Alexandria database"}, "values": {"static_permittivity": 13.5, "electronic_permittivity": 6.1, "ionic_permittivity": 7.43, "refractive_index": 2.47, "principal_refractive_indices": [2.414, 2.414, 2.577], "birefringence": 0.163, "reflectance_below_the_gap": 0.179, "electronic_polarisability_Å3_per_formula_unit": 13.9, "static_permittivity_tensor": [[13.9, 0, 0], [0, 13.9, 0], [0, 0, 12.8]], "electronic_permittivity_tensor": [[5.83, 0, 0], [0, 5.83, 0], [0, 0, 6.64]], "born_charges_e": [{"site": "Ni", "mean": 2.16, "tensor": [[2.03, -0.23, 0], [-0.23, 2.03, 0], [0, 0, 2.42]]}, {"site": "Mn", "mean": 4.42, "tensor": [[4.32, -0.99, 0], [-0.99, 4.32, 0], [0, 0, 4.6]]}, {"site": "Te", "mean": 6.11, "tensor": [[6.04, -0.91, 0], [-0.91, 6.04, 0], [0, 0, 6.24]]}, {"site": "O1", "mean": -1.9, "tensor": [[-1.45, -0.3, -0.5], [-0.3, -1.45, -0.5], [-0.24, -0.24, -2.79]]}, {"site": "O2", "mean": -2.23, "tensor": [[-2.19, -1.12, 0.55], [-1.12, -2.19, 0.55], [0.79, 0.79, -2.31]]}, {"site": "O3", "mean": -2.22, "tensor": [[-2.56, -1.51, -0.74], [-1.51, -2.56, -0.74], [-0.21, -0.21, -1.53]]}], "infrared_active_frequencies_cm-1": [130, 179, 240, 273, 295, 302, 309, 327, 351, 377, 480, 494, 508, 530, 533, 575, 578, 600, 645, 654, 725, 745], "permittivity_that_each_adds": [0.01, 0.07, 0.0, 0.34, 0.01, 1.24, 0.0, 0.08, 1.6, 0.03, 0.06, 1.94, 0.07, 0.01, 0.44, 0.59, 0.04, 0.01, 0.86, 0.0, 0.0, 0.04], "other_optical_frequencies_cm-1": [116, 201, 203, 265, 268, 320, 325, 394, 406, 530, 592, 630, 660, 730, 760], "highest_polar_longitudinal_frequency_cm-1": 774}, "ground_state": {"method": "r²SCAN+U", "program": "dft", "energy_above_hull_meV_per_atom": 0, "magnetic_order": "ferromagnetic"}, "notes_on_the_results": {"notes": ["Of the 7.43 that the ions add to the mean permittivity, 1.94 comes from the vibration at 494 cm⁻¹ (kinetic energy 68% O and 21% Mn), 1.60 from that at 351 cm⁻¹ (51% Mn, 26% O, 12% Te and 11% Ni) and 1.24 from that at 302 cm⁻¹ (76% O and 14% Te). The lowest vibration that adds 0.1 or more is at 273 cm⁻¹ (71% O, 12% Te and 10% Mn), and adds 0.34. The polar vibrations' mean frequency, weighted by what each adds and taken over inverse squares, is 399 cm⁻¹. That leaves out those under 273 cm⁻¹, which together add only 0.07.", "The lowest optical vibration's kinetic energy is 100% O, and the highest one's 96% O.", "Where the gap without exact exchange is narrow or closed, as it is here, HSE06's electronic permittivity can be far off.", "For comparison, the crystal was relaxed again and calculated wholly in PBEsol, with a U of 3.9 eV on Mn and 6.2 eV on Ni. Its volume there is 0.7% larger. Its gap on the k-mesh is then 0.48 eV. That gives a mean electronic permittivity of 8.40 and a static one of 15.9, with the lowest vibration at 97 cm⁻¹. That relaxation, and any run in PBEsol with phonons or Berry phases, count in this record's times, but not in its values."]}, "run_times": {"this_property": ["r²SCAN+U finite-difference Γ-point phonons with their ground state (18 atoms, 128 k-points, spin-polarised): 4.2 min on 16 vCPUs (AMD EPYC).", "r²SCAN+U single point with Berry-phase polarisation, 22 runs (18 atoms, 320 k-points, spin-polarised): 10 to 60 s each on 16 vCPUs (AMD EPYC), summing to 13 min.", "HSE06 single point (18 atoms, 75 k-points, spin-polarised): 53 s on 16 vCPUs (AMD EPYC).", "HSE06 DFPT permittivity and Born charges with their ground state (18 atoms, 75 k-points, further k-points of its own for the field's response, spin-polarised): 5.0 min on 32 vCPUs (AMD EPYC).", "PBEsol+U single point, 5 runs (18 atoms, spin-polarised): from 10 s (32 k-points, light settings) to 37 s (192 k-points) on 4 vCPUs, summing to 1.8 min.", "PBEsol+U relaxation (18 atoms, 100 k-points, spin-polarised, 6 steps): 16 s on 16 vCPUs (AMD EPYC).", "PBEsol+U search for the lowest filling of the orbitals (18 atoms, 18 k-points, spin-polarised, light settings): 40 s on 4 vCPUs (Intel Xeon).", "PBEsol+U single point with band energies (18 atoms, 192 k-points, bands at 73 k-points, spin-polarised): 16 s on 16 vCPUs (AMD EPYC).", "PBEsol+U single point with band energies (18 atoms, 192 k-points, bands at 6 k-points, spin-polarised): 40 s on 4 vCPUs (Intel Xeon).", "PBEsol+U DFPT Γ-point phonons, permittivity and Born charges with their ground state (18 atoms, 192 k-points, further k-points of its own for the field's response, spin-polarised): 4.1 min on 16 vCPUs (AMD EPYC).", "Together these used 8.9 vCPU-hours."]}}